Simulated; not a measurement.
{"formula": "VO2", "space_group": "Pnma", "property": "infrared spectrum", "method": {"name": "r²SCAN+U (U = 1 eV on V), from the harmonic vibrations at Γ and the Born charges, with those charges from Berry phases, and with the electronic permittivity in HSE06", "program": "dft", "known_error": "In our tests of r²SCAN on 200 measured infrared and Raman lines of 41 crystals, half of the frequencies were within 1.6% and nine in ten within 7%, soft ones worst, but no intensity was compared with a measurement; none of those tests was on a magnet."}, "notes": ["In our tests HSE06's electronic permittivity was 5% below the measured one in MnO, and 7 to 25% below PBEsol+U's in four oxides.", "By symmetry, the optical modes are 6Ag + 3B1g + 6B2g + 3B3g, seen in Raman spectra alone; 5B1u + 2B2u + 5B3u, seen in infrared spectra alone; and 3Au, seen in neither.", "Only a few kinds of bond are examined in naming a mode's motion, so it may also stretch others.", "The lines are at their harmonic, transverse frequencies. Stability away from Γ wasn't calculated. Intensities are areas, averaged over directions and for a mole of the formula as it's written. A relative one has the largest as 100, and is null where symmetry forbids the line. Brackets give the direction of the field that is absorbed. Only the main shares of the kinetic energy are given.", "The remaining notes are on the crystal's structure and ground state.", "A real form can lie above another if it is made at high pressure or temperature. DFT can also misrank two forms, as r²SCAN puts rutile above anatase, and hcp Co above bcc.", "r²SCAN+U can choose the wrong magnetic order, or give one to a crystal that really has none.", "A U can give moments to a compound with one d electron that really has none, as it does the metal SrVO₃, and VO₂, whose ions really pair."], "caution": "The crystal's structure or ground state is in some doubt; see the notes after the results.", "values": {"infrared_active_lines": 12, "strongest_line_cm-1": 204, "its_intensity_km_per_mol": 1349, "total_intensity_km_per_mol": 5082, "highest_polar_longitudinal_frequency_cm-1": 877, "lines": [{"frequency_cm-1": 58, "symmetry": "Ag", "relative_intensity": null, "raman_active": true, "kinetic_energy": "V 53%, O 47%"}, {"frequency_cm-1": 114, "symmetry": "Au", "relative_intensity": null, "raman_active": false, "kinetic_energy": "V 91%"}, {"frequency_cm-1": 155, "symmetry": "B3g", "relative_intensity": null, "raman_active": true, "kinetic_energy": "V 86%"}, {"frequency_cm-1": 183, "symmetry": "B1g", "relative_intensity": null, "raman_active": true, "kinetic_energy": "V 91%"}, {"frequency_cm-1": 196, "symmetry": "B3u (∥ a)", "relative_intensity": 63, "raman_active": false, "kinetic_energy": "O 56%, V 44%"}, {"frequency_cm-1": 204, "symmetry": "B2u (∥ b)", "relative_intensity": 100, "raman_active": false, "kinetic_energy": "O 64%, V 36%", "motion": "stretches V–O"}, {"frequency_cm-1": 226, "symmetry": "B1u (∥ c)", "relative_intensity": 2, "raman_active": false, "kinetic_energy": "O 95%"}, {"frequency_cm-1": 229, "symmetry": "Ag", "relative_intensity": null, "raman_active": true, "kinetic_energy": "O 58%, V 42%"}, {"frequency_cm-1": 252, "symmetry": "B1u (∥ c)", "relative_intensity": 4, "raman_active": false, "kinetic_energy": "V 74%, O 26%"}, {"frequency_cm-1": 311, "symmetry": "Au", "relative_intensity": null, "raman_active": false, "kinetic_energy": "O 98%", "motion": "stretches V–O"}, {"frequency_cm-1": 313, "symmetry": "B2g", "relative_intensity": null, "raman_active": true, "kinetic_energy": "O 59%, V 41%"}, {"frequency_cm-1": 323, "symmetry": "B3u (∥ a)", "relative_intensity": 53, "raman_active": false, "kinetic_energy": "O 61%, V 39%"}, {"frequency_cm-1": 332, "symmetry": "B2g", "relative_intensity": null, "raman_active": true, "kinetic_energy": "V 96%"}, {"frequency_cm-1": 385, "symmetry": "Ag", "relative_intensity": null, "raman_active": true, "kinetic_energy": "V 57%, O 43%"}, {"frequency_cm-1": 408, "symmetry": "B2g", "relative_intensity": null, "raman_active": true, "kinetic_energy": "O 87%"}, {"frequency_cm-1": 414, "symmetry": "B2g", "relative_intensity": null, "raman_active": true, "kinetic_energy": "O 77%, V 23%"}, {"frequency_cm-1": 418, "symmetry": "Ag", "relative_intensity": null, "raman_active": true, "kinetic_energy": "O 85%, V 15%"}, {"frequency_cm-1": 436, "symmetry": "B3g", "relative_intensity": null, "raman_active": true, "kinetic_energy": "O 86%", "motion": "stretches V–O"}, {"frequency_cm-1": 450, "symmetry": "B3u (∥ a)", "relative_intensity": 51, "raman_active": false, "kinetic_energy": "O 77%, V 23%"}, {"frequency_cm-1": 461, "symmetry": "B1g", "relative_intensity": null, "raman_active": true, "kinetic_energy": "O 99%", "motion": "stretches V–O"}, {"frequency_cm-1": 469, "symmetry": "B3g", "relative_intensity": null, "raman_active": true, "kinetic_energy": "O 100%"}, {"frequency_cm-1": 474, "symmetry": "Au", "relative_intensity": null, "raman_active": false, "kinetic_energy": "O 94%", "motion": "stretches V–O"}, {"frequency_cm-1": 475, "symmetry": "B2u (∥ b)", "relative_intensity": 17, "raman_active": false, "kinetic_energy": "O 98%", "motion": "stretches V–O"}, {"frequency_cm-1": 489, "symmetry": "B1g", "relative_intensity": null, "raman_active": true, "kinetic_energy": "O 92%", "motion": "stretches V–O"}, {"frequency_cm-1": 489, "symmetry": "B1u (∥ c)", "relative_intensity": 22, "raman_active": false, "kinetic_energy": "O 69%, V 31%", "motion": "stretches V–O"}, {"frequency_cm-1": 565, "symmetry": "B3u (∥ a)", "relative_intensity": 28, "raman_active": false, "kinetic_energy": "O 71%, V 29%", "motion": "stretches V–O"}, {"frequency_cm-1": 570, "symmetry": "B1u (∥ c)", "relative_intensity": 35, "raman_active": false, "kinetic_energy": "O 95%", "motion": "stretches V–O"}, {"frequency_cm-1": 598, "symmetry": "Ag", "relative_intensity": null, "raman_active": true, "kinetic_energy": "O 86%", "motion": "stretches V–O"}, {"frequency_cm-1": 686, "symmetry": "B2g", "relative_intensity": null, "raman_active": true, "kinetic_energy": "O 97%"}, {"frequency_cm-1": 700, "symmetry": "Ag", "relative_intensity": null, "raman_active": true, "kinetic_energy": "O 81%, V 19%", "motion": "stretches V–O"}, {"frequency_cm-1": 771, "symmetry": "B3u (∥ a)", "relative_intensity": 2, "raman_active": false, "kinetic_energy": "O 97%", "motion": "stretches V–O"}, {"frequency_cm-1": 779, "symmetry": "B2g", "relative_intensity": null, "raman_active": true, "kinetic_energy": "O 77%, V 23%", "motion": "stretches V–O"}, {"frequency_cm-1": 818, "symmetry": "B1u (∥ c)", "relative_intensity": 1, "raman_active": false, "kinetic_energy": "O 76%, V 24%", "motion": "stretches V–O"}]}, "structure": {"cell": {"a": 9.178, "b": 3.014, "c": 4.659}, "sites": [["V", "4c", 0.1357, 0.25, 0.0287], ["O", "4c", 0.2747, 0.25, 0.714], ["O", "4c", 0.4623, 0.25, 0.3032]], "relaxed_in": "r²SCAN+U (U = 1 eV on V)", "starting_structure": "a calculated one from the Alexandria database"}, "ground_state": {"method": "r²SCAN+U", "program": "dft", "energy_above_hull_meV_per_atom": 55, "magnetic_order": "ferromagnetic"}, "notes_on_the_results": {"notes": ["The Born charges, as means over directions and each element's atoms, are 5.36 for V and −2.68 for O. A line's dipole needn't follow from the mean Born charges, since their principal values run from 3.37 to 7.14 for V and from −4.54 to −1.01 for O.", "The remaining notes are on the crystal's structure and ground state.", "The crystal lies 55 meV per atom above another structure of this formula, one from our own calculations in space group P2_1/c.", "Another structure of this formula, a measured one (COD 3000344) in space group P2_1/c, lies 46 meV per atom below the crystal."]}, "run_times": {"this_property": ["r²SCAN+U finite-difference Γ-point phonons with their ground state (12 atoms, 180 k-points, spin-polarised): 3.7 min on 16 vCPUs (Intel Xeon).", "r²SCAN+U single point with Berry-phase polarisation, 13 runs (12 atoms, 384 k-points, spin-polarised): 11 to 60 s each on 16 vCPUs, summing to 6.5 min.", "HSE06 single point (12 atoms, 64 k-points, spin-polarised): 1.8 min on 16 vCPUs (Intel Xeon).", "HSE06 DFPT permittivity and Born charges with their ground state (12 atoms, 64 k-points, further k-points of its own for the field's response, spin-polarised): 3.0 min on 32 vCPUs (AMD EPYC).", "Together these used 4.8 vCPU-hours."]}}